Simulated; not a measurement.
{"formula": "CaPbO3", "space_group": "Pnma", "property": "lattice thermal conductivity", "of": {"temperature_K": 300}, "method": {"name": "the phonons' Boltzmann equation by relaxation times, with three-phonon and isotope scattering, and wave-like tunnelling between branches, on forces from r²SCAN", "program": "The DFT code and phono3py 4.13, with our own scripts for the force constants", "known_error": "In our tests near 300 K, some in PBEsol, crystals that were too anharmonic for this method or had imaginary modes came out at 0.3 to 4 times the measured value."}, "notes": ["The crystal is taken as perfectly ordered, and any mixing of its elements on one kind of site, as in a solid solution, would usually lower the conductivity, and greatly if their masses differ widely.", "An element's sites are numbered in the order in which the structure lists them.", "The vibrations are calculated without spin–orbit coupling, which can shift them with such heavy atoms.", "The remaining notes are on the crystal's structure and ground state.", "A real form can lie above another if it is made at high pressure or temperature. DFT can also misrank two forms, as r²SCAN puts rutile above anatase, and hcp Co above bcc.", "The gap in r²SCAN is typically 20 to 30% too narrow, by our tests."], "caution": "Some of these results are doubtful; see the notes after them.", "structure": {"cell": {"a": 5.91, "b": 8.172, "c": 5.664}, "sites": [["Ca", "4c", 0.0607, 0.25, 0.4819], ["Pb", "4a", 0, 0, 0], ["O", "4c", 0.4406, 0.25, 0.6267], ["O", "8d", 0.1953, 0.5666, 0.6904]], "relaxed_in": "r²SCAN", "starting_structure": "a calculated one from the Materials Project"}, "values": {"conductivity_W_per_m_K": null}, "ground_state": {"method": "r²SCAN", "program": "dft", "energy_above_hull_meV_per_atom": 17, "magnetic_order": "none"}, "notes_on_the_results": {"notes": ["The conductivity isn't settled, since the fitted force constants give imaginary phonons, among them one of 18i cm⁻¹ at Γ, with 68% of its kinetic energy on O (68% on O2), 16% on Ca and 16% on Pb, so the crystal may be unstable at 0 K in this method, though the error from the fit or the k-points can be as large in a soft mode.", "With the imaginary modes simply left out, phono3py gives 1.6 W/(m K) at 300 K, as a mean over directions, with principal values from 1.2 to 1.9. That is by relaxation times and tunnelling, and without four-phonon scattering. It may be far off, and counts as no value. In our test in DFT, five real crystals with modes of up to 110i cm⁻¹ came out at 0.3 to 1.9 times their measured conductivities.", "Its harmonic spectrum, by frozen waves, leaves it unsettled whether any mode is imaginary. The lowest came out at 15i cm⁻¹ at Γ.", "The remaining notes are on the crystal's structure and ground state.", "The crystal lies 17 meV per atom above another structure of this formula, one from OQMD in space group R-3."]}, "run_times": {"this_property": ["Drawing of randomly displaced supercells: 2 s on 4 vCPUs (AMD EPYC).", "r²SCAN single point, 74 runs: from 9 s (60 atoms, 2×2×2 k-mesh) to 41 s (100 atoms, 12 k-points) on 16 vCPUs, summing to 23 min.", "r²SCAN DFPT permittivity and Born charges with their ground state (20 atoms, 90 k-points, further k-points of its own for the field's response): 84 s on 16 vCPUs (AMD EPYC).", "phono3py, harmonic phonons, after a fit of force constants to given forces (20 atoms, 315 q-points): 64 s on 16 vCPUs (AMD EPYC).", "phono3py, phonon Boltzmann transport by relaxation times with three-phonon scattering, after a fit of force constants to given forces (20 atoms, 315 q-points): 2.0 min on 16 vCPUs (AMD EPYC).", "Together these used 7.4 vCPU-hours."]}}